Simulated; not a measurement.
{"formula": "Sc4Co", "space_group": "I4_1/amd", "property": "a calculation that gave no result", "of": {"calculation": "magnetocrystalline anisotropy", "settings": {"functional": "r2SCAN", "self-consistent": false}}, "method": {"name": "magnetocrystalline anisotropy, for the crystal as relaxed in r²SCAN", "program": "dft"}, "notes": ["The remaining notes are on the crystal's structure and ground state.", "Another structure of this formula, one from Alexandria in space group I4/m, lies 44 meV per atom below the crystal.", "r²SCAN puts the magnetic metals Cr, Fe and Co too low in energy beside many of their compounds, so one that has been made can seem unstable, most of all where that element is among its competing phases."], "caution": "The crystal's structure or ground state is in some doubt; see the notes after the results.", "structure": {"origin_choice": 2, "cell": {"a": 7.677, "c": 7.505}, "sites": [["Sc", "16h", 0, 0.0497, 0.207], ["Co", "4a", 0, 0.75, 0.125]], "relaxed_in": "r²SCAN", "starting_structure": "a calculated one from the Alexandria database"}, "ground_state": {"method": "r²SCAN", "program": "dft", "energy_above_hull_meV_per_atom": 59, "magnetic_order": "ferromagnetic", "kind_of_order_is_decided_in_this_method": false}, "notes_on_the_results": {"notes": ["The anisotropy is not settled, since the spins' response to spin–orbit coupling could not be solved.", "The remaining notes are on the crystal's structure and ground state.", "The magnetic order is undecided, since a rougher run with opposed spins, which are slight within the atomic spheres, ended near or below parallel spins and wasn't followed up. DFT often gives a metal weak moments that the real one lacks, so this one's may not be real."]}, "run_times": {"this_calculation": ["r²SCAN single point with force-theorem magnetic anisotropy, stopped by an error (10 atoms, 192 k-points, spin-polarised): 18 s on 16 vCPUs (AMD EPYC)."]}}